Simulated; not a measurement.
{"formula": "Ba3P2", "space_group": "I-42d", "property": "band gap", "method": {"name": "HSE06, without phonons or spin–orbit coupling, but for the values that name the coupling", "program": "dft", "known_error": "In our tests on 27 semiconductors to which it gave under 1 eV, HSE06 missed the measured gap by 0.2 eV on average."}, "notes": ["Whether the gap is direct is left open, since the calculated cell is nearly 3 copies of a smaller one, whose bands it folds together."], "caution": "The crystal's structure or ground state is in some doubt; see the notes after the results.", "values": {"band_gap_eV": 0.66, "gap_type": null, "least_direct_gap_eV": null, "band_gap_with_spin_orbit_eV": 0.64}, "structure": {"cell": {"a": 9.775, "c": 29.275}, "sites": [["Ba", "16e", 0.0633, 0.1862, 0.0653], ["Ba", "16e", 0.0692, 0.188, 0.3909], ["Ba", "16e", 0.0851, 0.1622, 0.7319], ["P", "8c", 0, 0, 0.1652], ["P", "8d", 0.3783, 0.25, 0.125], ["P", "16e", 0.138, 0.2399, 0.2885]], "relaxed_in": "r²SCAN+rVV10", "starting_structure": "a calculated one from the Materials Project"}, "ground_state": {"method": "r²SCAN+rVV10", "program": "dft", "energy_above_hull_meV_per_atom": 0, "band_gap_eV": 0.35, "magnetic_order": "none"}, "notes_on_the_results": {"notes": ["The gap with spin–orbit coupling is HSE06's, less the 0.02 eV that the coupling takes from the gap in r²SCAN on this structure.", "The remaining notes are on the crystal's structure and ground state.", "Learned potentials relaxed some other structures of this formula and put them higher, and DFT didn't calculate them, so one may still be lower."]}, "run_times": {"this_property": ["HSE06 single point with band energies (40 atoms, 9 k-points, bands at 4 k-points): 68 s on 32 vCPUs (AMD EPYC).", "r²SCAN single point (40 atoms, 9 k-points): 25 s on 4 vCPUs (AMD EPYC).", "r²SCAN single point (40 atoms, 32 k-points): 20 s on 16 vCPUs (AMD EPYC).", "r²SCAN single point with band energies, 2 runs (40 atoms, 32 k-points): 28 s (bands at 3 k-points) and 38 s (bands at 29 k-points) on 16 vCPUs (AMD EPYC).", "r²SCAN+SOC single point with band energies (40 atoms, 16 k-points, with a search for the band edges over many further k-points): 5.6 min on 16 vCPUs (AMD EPYC).", "Together these used 2.5 vCPU-hours.", "Of these, the runs added for a study of the band edges with spin–orbit coupling (methods run: r²SCAN, r²SCAN+SOC) used 1.9 vCPU-hours.", "A calculation may also rest on runs that weren't added for it."]}}